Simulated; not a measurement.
{"step": "CCHC(C)O* → CCC(C)O* + H*", "face": "Mo(321)", "about": "Part of a network of reactions for the thermal atomic layer deposition of Mo on itself. The slab was cut from the crystal at rev-vdW-DF2's lattice (a = 3.149 Å), and is 8.2 Å thick, with its lowest 45% of atoms held. It has narrow (110) terraces, between close-packed steps. In rev-vdW-DF2's tests of this slab with Cl, CO and an adatom, a finer k-mesh than the energies' moved an energy of adsorption by up to 0.02 eV (0.9%), a wider cell (where the site was the same) by 0.010 eV (0.5%), and more held layers by 0.007 eV (0.4%), where the percentages are of those energies' mean size.", "method": "Plane-wave PAW DFT in our DFT code. rev-vdW-DF2 made the structures and vibrations, from starts that learned potentials proposed, and r²SCAN+rVV10, optB88-vdW and RPBE are single points on those structures. optB88-vdW is close kin to rev-vdW-DF2, so their agreement shows little, and RPBE has no dispersion, so it binds large fragments too weakly. A star marks what is adsorbed. Each fragment is alone in its cell on a clean face, where a film that grows is crowded and rough. Energies are electronic, with no zero-point energy unless they say so. The slab is Mo66, with its lowest 30 atoms held, in a cell of 1.11 nm² by 22.5 Å, with a dipole correction. Its k-mesh is 2×2 shifted for structures and 3×3 for energies, which are extrapolated from a Gaussian smearing of 0.2 eV. Each energy had a search for lower electronic states. rev-vdW-DF2's also tested for a magnet, and the other methods have spin only where it found one. Wavenumbers are with the slab held still, so by the reduced mass the stretch of a bond to one of its atoms is too low, by up to about half where that atom is much the lighter. Reactants and products are each at their lowest found, and apart, from runs that aren't among those timed here. Atoms count as bonded within 1.22 times the sum of their covalent radii plus 0.1 Å, and hollows of different stacking aren't told apart.", "search": "The learned potential PET-MAD began 18 scans and 40 guesses with the bonds half made, and refined the lowest, which it also tried at 24 other places. Another learned potential climbed from 32 copies of the lowest tops. DFT tried 2 of the lowest paths, and a lower one may exist. Moves between sites and conformers are taken to be faster than the step. One calculator jumped between all these structures, which is the likely cause of any warning on its trajectory's energy.", "known_errors": ["Against 15 barriers of small molecules on Ru, Rh, Ir and NiAl, derived from measurements (three are those of functionals that match molecular beams, one of them RPBE), the mean absolute error was 0.41 eV (46% of the mean size) in rev-vdW-DF2, 0.50 (55%) in r²SCAN+rVV10, 0.35 (39%) in optB88-vdW and 0.16 (18%) in RPBE. On average rev-vdW-DF2 put the 7 from the gas 0.56 eV (77%) too low, the 5 splittings on the surface 0.29 eV (31%) too low and the 3 recombinations 0.28 eV (22%) too high. In rev-vdW-DF2, 29 differences between them of over 0.2 eV (0.87 on average) were 58% off, and 86% had the right sign. So rev-vdW-DF2 missed our pass mark (0.2 eV and 25%, with differences under 50% off and 85% right in sign). RPBE met it. Trends between faces are barely tested. No measured case had a halogen, a precursor or a large ligand, or was on Mo or a silicide.", "A random 162 steps were searched again on PET-MAD alone, about three times as hard and from another seed. In rev-vdW-DF2 its top was over 0.1 eV lower (about 14% of a typical barrier) in 24, and that much higher in 11. Only 10 of the lower ones were converged saddles that lead to the products, and those were at most 0.5 eV lower.", "As a test of the program alone, VASP made r²SCAN+rVV10 single points on the same structures for 1099 steps of smaller fragments without spin. Its barriers differed from our DFT code's by a mean 0.004 eV (0.6% of their mean size), and by at most 0.03."], "outcome": "The top is a saddle that was converged on DFT's forces, with a negative curvature along its mode. DFT relaxations from its two sides gave the structures before and after it. Those could stop at 0.05 eV/Å, so either may be a shelf and no true minimum.", "top_above_the_reactants_eV": {"rev-vdW-DF2": 0.9, "r²SCAN+rVV10": 0.91, "optB88-vdW": 0.93, "RPBE": 0.96, "range": "0.06 eV, 6% of their mean size (0.03 eV without RPBE)"}, "reaction_energy_eV": {"rev-vdW-DF2": 0.05, "r²SCAN+rVV10": -0.06, "optB88-vdW": 0.06, "RPBE": 0.04, "range": "0.12 eV, of values near zero (0.12 eV without RPBE)", "signs": "differ"}, "rates": {"about": "By transition-state theory, at kT/h over the highest in free energy of the top and the two sides, with no tunnelling, diffusion or count of equivalent paths. Where two fragments meet, a constant is per site, and is to be multiplied by both coverages. The adsorbate's atoms vibrate harmonically on a rigid slab, with imaginary modes and those under 50 cm⁻¹ raised to that, which understates the entropy of what is loosely bound.", "°C": [200, 300, 400], "forward": {"rev-vdW-DF2_zero_point_change_to_the_top_eV": -0.15, "rev-vdW-DF2_prefactor_over_the_top_at_300_°C_per_s": "9.8e+12", "log10_rate_constant_per_s": {"rev-vdW-DF2": [4.9, 6.4, 7.4], "r²SCAN+rVV10": [4.8, 6.3, 7.4], "optB88-vdW": [4.6, 6.1, 7.2], "RPBE": [4.3, 5.9, 7.0], "range": [0.6, 0.5, 0.4], "range_without_RPBE": [0.3, 0.3, 0.2]}}, "backward": {"rev-vdW-DF2_zero_point_change_to_the_top_eV": -0.02, "rev-vdW-DF2_prefactor_over_the_top_at_300_°C_per_s": "6.0e+12", "log10_rate_constant_per_s": {"rev-vdW-DF2": [3.8, 5.4, 6.5], "r²SCAN+rVV10": [2.6, 4.4, 5.7], "optB88-vdW": [3.7, 5.3, 6.4], "RPBE": [3.1, 4.8, 6.0], "range": [1.2, 1.0, 0.8], "range_without_RPBE": [1.2, 1.0, 0.8]}}}, "in_rev-vdW-DF2": {"apart": {"CCHC(C)O*": "C to 3 Mo (×2); C to 1 Mo; C to 2 Mo; O to 2 Mo", "CCC(C)O*": "C to 3 Mo (×2); C to 2 Mo (×2); O to 2 Mo", "H*": "H to 2 Mo"}, "along_the_path": {"before": {"eV_against_the_top_on_the_structures_mesh": -0.75, "parting_C2–H3_Å": 1.1, "bonded": "C to 3 Mo (×2); C to 2 Mo (×2); O to 2 Mo"}, "top": {"eV_against_the_top_on_the_structures_mesh": 0.0, "parting_C2–H3_Å": 1.61, "bonded": "C to 3 Mo (×2); C to 2 Mo (×2); H to 2 Mo; O to 2 Mo"}, "after": {"eV_against_the_top_on_the_structures_mesh": -0.7, "parting_C2–H3_Å": 3.24, "bonded": "C to 3 Mo (×2); C to 2 Mo (×2); H to 3 Mo; O to 2 Mo"}}, "at_the_top": {"bonds_to_the_slab_Å": {"C1–Mo(s)": [2.05, 2.18, 2.27], "C2–Mo(s)": [2.27, 2.32], "H3–Mo(s)": [1.88, 2.13], "C4–Mo(s)": [2.48, 2.58], "C5–Mo(s)": [2.04, 2.21, 2.24], "O6–Mo(s)": [2.17, 2.24]}, "own_bonds_Å": {"C1–C2": 1.37, "C2–C4": 1.48, "C4–C5": 1.4, "C4–O6": 1.38}, "bader_charge_e": -2.69, "bader_charges_e": {"C1": -0.74, "C2": -0.33, "H3": -0.23, "C4": 0.46, "C5": -0.77, "O6": -1.08}, "work_function_eV": {"clean": 4.45, "with_it": 4.68}, "d_band_centre_of_the_bonded_atoms_when_clean_eV": -0.19, "largest_move_of_a_slab_atom_Å": 0.13, "wavenumbers_cm-1": "939i 251 274 303 328 370 388 430 467 552 553 603 832 857 1020 1307 1326 1351", "structure_Å": "C1 0.00 0.00 0.36; C2 -1.30 -0.20 0.76; H3 -1.66 -1.68 1.27; C4 -2.38 0.79 0.98; C5 -2.15 2.04 0.40; O6 -3.54 0.28 1.52; Mo(s) -1.10 -0.67 -1.51; Mo(s) -0.17 1.93 -0.64; Mo(s) 1.80 -0.05 -0.62; Mo(s) -3.11 -1.41 0.12; Mo(s) -1.19 -3.32 0.00; Mo(s) -3.10 1.29 -1.45; Mo(s) -2.18 3.80 -0.64; Mo(s) -5.17 0.49 0.10"}}, "run_times": ["a search for a fragment's poses with the learned potential PET-MAD (72 atoms): 395 s on 16 vCPUs (AMD EPYC).", "a search for a step's saddles with the learned potential PET-MAD (72 atoms): 283 s on 16 vCPUs (Intel Xeon).", "rev-vdW-DF2 search for a saddle and its ends in our DFT code, with the learned potential PET-MAD choosing the steps (72 atoms): 2,005 s on 16 vCPUs (Intel Xeon).", "rev-vdW-DF2 relaxation of a slab in our DFT code (66 atoms): 29 s on 16 vCPUs (AMD EPYC).", "rev-vdW-DF2 single point on a slab in our DFT code, with a search for lower electronic states, 3 runs (66 to 72 atoms): 15 to 715 s each on 16 vCPUs (AMD EPYC, Intel Xeon).", "r²SCAN+rVV10 single point on a slab in our DFT code, with a search for lower electronic states, 2 runs (66 to 72 atoms): 109 to 501 s each on 16 vCPUs (AMD EPYC, Intel Xeon).", "optB88-vdW single point on a slab in our DFT code, with a search for lower electronic states, 2 runs (66 to 72 atoms): 31 to 48 s each on 16 vCPUs (AMD EPYC).", "RPBE single point on a slab in our DFT code, with a search for lower electronic states, 2 runs (66 to 72 atoms): 29 to 54 s each on 16 vCPUs (AMD EPYC, Intel Xeon).", "searches for saddles and their ends with a learned potential, and not DFT (72 atoms): 17 s on one shared H100.", "rev-vdW-DF2 force constants of an adsorbate by finite differences in our DFT code (72 atoms): 562 s on 16 vCPUs (AMD EPYC)."]}